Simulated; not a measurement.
{"property": "formation energy and charge levels of a defect in a 2D semiconductor or insulator", "host": "monolayer MoS₂ (2H) under 2% biaxial compression", "formula": "MoS2", "defect": "Cl on a site of S", "symbol": "Cl_S", "series": ["Atoms on a site of S, in monolayer MoS₂ under 2% biaxial compression, with what is put in changing", "Cl_S in monolayer MoS₂, with the biaxial strain changing"], "method": "Plane-wave PAW DFT in our DFT code, on a free-standing monolayer that repeats only in its plane, with no symmetry and no vibrations. r²SCAN+rVV10 made 56 rough relaxations in a cell of 48 sites at one k-point, from different sites, remade bonds, random moves and net spins, and from the lowest neutral shapes among 120 relaxations in the learned potential PET-MAD and in another. r²SCAN+rVV10 relaxed the lowest few at each charge in the main cell of 108 sites at Γ, and HSE06, which has no dispersion here, relaxed the lowest few of those, and each charge's shape at the next. r²SCAN+rVV10 also tried HSE06's lowest. rev-vdW-DF2 relaxed only r²SCAN+rVV10's lowest, or failing that HSE06's. Each of these three functionals has its own lattice, which is strained and held. Forces were brought under 0.025 eV/Å. The charges from −2 to +2 were tried. The screened hybrid is a single point on HSE06's structure. It is r²SCAN with a share of exact exchange that follows the sheet's calculated screening, from 6% at short range to 100% at long range. Spin–orbit coupling is only in the values that name it, which are single points with any moment along the normal. Each listed charge's lowest state in the main cell was tested by our DFT code's search for lower electronic states. A charged cell is corrected to a lone defect by our own form of the dielectric-slab correction (after Komsa and others, Phys. Rev. X 4, 031044), with r²SCAN+rVV10's static polarisabilities and the far atoms' potentials.", "lab_check_and_known_error": "This kind missed its lab check for levels, sites and ionisation energies, and passed it for the type of doping. The levels were measured by tunnelling in Mo and W dichalcogenides on substrates, while these sheets are free, and are themselves uncertain by 0.1 to 0.35 eV. With spin–orbit shifts added, HSE06's one-electron levels missed 21 measured depths by 0.30 eV on average (14% of the gap, against a mark of 10%), mostly by being shallower, and ordered 87% of clearly different pairs rightly. Its charge transition levels missed 12 by 0.29 eV (15%), the screened hybrid's by 0.27 (14%), and both ordered only 55% rightly. HSE06 had the measured type of doping in 24 of 26 cases, and the site, shape or spin in 10 of 14, some of them measured on thicker crystals, and two hosts' ionisation energies missed by 3% on average. Before doubtful measurements were set aside those were 25 of 29, 10 of 15 and, for three hosts, 6%. No formation energy was checked against a measurement. In r²SCAN+rVV10, and mostly in Mo and W dichalcogenides, a cell about twice as large moved formation energies and levels by 0.02 eV on average (under 1% of the mean energy or gap), though a shallow carrier's can move by 0.2. In that functional VASP repeated 49 formation energies to 0.02 eV on average (0.7% of their mean size), and 99 levels to under 0.01 eV (0.3% of the gap). In 59 cases from across this kind, a search with three times the starts found an HSE06 state that was over 0.1 eV lower (4% of a typical gap) at 10 of 195 charges, by up to 0.85 eV, though at none in a Mo or W dichalcogenide.", "definitions": "A defect counts as named while its guests stay near their sites and no other atom leaves its own by most of a bond. Other defects of the same atoms, such as swaps, weren't searched in full. Charge transition levels are thermodynamic, between the lowest shapes and spins found at each charge, and include the weakly screened energy of charging a sheet in vacuum. Of the band gaps, only the screened hybrid's and G₀W₀'s have that energy too, so a level just beyond another method's edge (a negative depth) can be inside a free sheet's gap. The screened hybrid's depths can be a few tenths of an eV too large, as its gap is mostly wider than G₀W₀'s and lacks spin–orbit coupling. A substrate or a dielectric would narrow the gap, and make donors and acceptors shallower. A carrier spreads over the cell if its mean weight on the outer half of the atoms is over 60% of that on all. A charge that is only such a carrier isn't counted, and a method that doesn't hold a charge has no value for its levels. A defect that is positive at mid-gap acts as a donor, and one that is negative as an acceptor, while a neutral one may still be a deep trap. There two charges are given where a level lies within 0.1 eV, and a neutral defect's spread carrier counts as given up. The screening length is 2π times the in-plane polarisability. One-electron levels are Kohn–Sham eigenvalues above that method's valence band, aligned by the far atoms with no charge correction. They're among the ten bands on either side of the last filled one, less those that spread over the cell. Without spin or spin–orbit coupling each holds two electrons. HSE06's solid reservoirs have r²SCAN+rVV10's cells, which are scaled to its own minimum unless they hold layers, chains or molecules. In a limit that is rich in one of the host's elements, the monolayer sets the other's, and no further compound is considered. A method in which the monolayer is unstable against its elements has no such limits. Heights count from the bent sheet, and nearest atoms are in Å from the defect's middle, with z along the normal. Moments are Hirshfeld's. A small v is a vacancy.", "notes": ["Cl_S(-1) has another spin within 0.05 eV in HSE06, so its spin is undecided.", "At the charge +2, r²SCAN+rVV10 didn't hold a further hole at the defect.", "In HSE06 the level to the charge -2 lies well inside the conduction band, and isn't listed.", "In HSE06 the charge -1 is stable over less than 0.15 eV, which is within the method's error."], "host_values": {"lattice_constants_Å": {"HSE06": [3.087], "r²SCAN+rVV10": [3.109], "rev-vdW-DF2": [3.107]}, "bonds_in_HSE06_Å": {"Mo–S": [2.37]}, "band_gap_eV": {"HSE06": 2.5, "screened hybrid": 3.01, "r²SCAN+rVV10": 2.03, "rev-vdW-DF2": 1.81, "r²SCAN+rVV10 with spin–orbit coupling": 1.92}, "valence_band_from_the_vacuum_eV": {"HSE06": -6.28, "screened hybrid": -6.58, "r²SCAN+rVV10": -6.1, "rev-vdW-DF2": -6.07, "r²SCAN+rVV10 with spin–orbit coupling": -6.03}, "static_screening_length_in_r²SCAN+rVV10_Å": 41.1, "formation_energy_eV_per_formula_unit": {"HSE06": -2.88, "r²SCAN+rVV10": -2.73, "rev-vdW-DF2": -2.64}}, "formation_energy_when_neutral_eV": {"from Cl₂ gas and α-S": {"HSE06": 1.39, "r²SCAN+rVV10": 1.06, "rev-vdW-DF2": 1.16}, "on the two limits": "They are lower bounds, since a guest's own compounds with the host's elements may form first, which can raise them by several eV.", "Mo-rich, with Cl from Cl₂ gas": {"HSE06": -0.05, "r²SCAN+rVV10": -0.31, "rev-vdW-DF2": -0.16}, "S-rich, with Cl from Cl₂ gas": {"HSE06": 1.39, "r²SCAN+rVV10": 1.06, "rev-vdW-DF2": 1.16}}, "charge_with_the_Fermi_level_at_mid_gap": {"HSE06": "+1", "screened hybrid": "+1", "r²SCAN+rVV10": "+1", "rev-vdW-DF2": "+1"}, "charges_stable_within_the_gap": {"HSE06": [1, 0, -1], "screened hybrid": [1, 0, -1]}, "charge_transition_levels": [{"transition": "(+1/0)", "from_the_vacuum_eV": {"HSE06": -4.85, "screened hybrid": -4.87, "r²SCAN+rVV10": -4.89, "rev-vdW-DF2": -4.93, "r²SCAN+rVV10 with spin–orbit coupling": -4.89}, "above_the_valence_band_eV": {"HSE06": 1.43, "screened hybrid": 1.7, "r²SCAN+rVV10": 1.21, "rev-vdW-DF2": 1.14, "r²SCAN+rVV10 with spin–orbit coupling": 1.14}, "below_the_conduction_band_eV": {"HSE06": 1.07, "screened hybrid": 1.31, "r²SCAN+rVV10": 0.81, "rev-vdW-DF2": 0.67, "r²SCAN+rVV10 with spin–orbit coupling": 0.78}}, {"transition": "(0/-1)", "from_the_vacuum_eV": {"HSE06": -3.91, "screened hybrid": -3.95, "r²SCAN+rVV10": -3.97, "rev-vdW-DF2": -4.07, "r²SCAN+rVV10 with spin–orbit coupling": -3.97}, "above_the_valence_band_eV": {"HSE06": 2.37, "screened hybrid": 2.63, "r²SCAN+rVV10": 2.13, "rev-vdW-DF2": 2.0, "r²SCAN+rVV10 with spin–orbit coupling": 2.06}, "below_the_conduction_band_eV": {"HSE06": 0.13, "screened hybrid": 0.38, "r²SCAN+rVV10": -0.1, "rev-vdW-DF2": -0.19, "r²SCAN+rVV10 with spin–orbit coupling": -0.13}}], "agreement_of_the_methods": "HSE06, r²SCAN+rVV10 and rev-vdW-DF2 agree on the sign of the formation energy from the elements, and span 0.33 eV, or 24% of the largest. HSE06, screened hybrid, r²SCAN+rVV10 and rev-vdW-DF2 agree on its charge at mid-gap. From the vacuum, the 4 functionals' (+1/0) levels span 0.08 eV, or 3% of HSE06's gap. From the vacuum, the 4 functionals' (0/-1) levels span 0.16 eV, or 6% of HSE06's gap.", "states": [{"charge": 1, "method": "HSE06", "net_spin_μB": 0, "structure": "One Cl lies 0.08 Å outwards from a site of S, with 3 Mo at 2.43 Å.", "Bader_charges_e": ["Cl -0.49"], "one_electron_levels_in_the_gap_eV": {"HSE06": ["2.20 (×2): empty, 60% on Mo, 33% on S, 7% on Cl", "2.32: empty, 53% on Mo, 42% on S, 5% on Cl"], "r²SCAN+rVV10 with spin–orbit coupling": ["1.59 (×2): empty", "1.64 (×2): empty", "1.76 (×2): empty"]}, "charge_correction_eV": 0.8, "nearest_atoms": ["Cl 0.00 0.00 1.68", "Mo 0.00 -1.80 0.04", "Mo -1.56 0.90 0.04", "Mo 1.56 0.90 0.04", "S 0.00 0.00 -1.50", "S 1.55 -2.69 1.59", "S 3.11 0.00 1.59", "S 1.56 2.69 1.59", "S -3.11 0.00 1.59", "S -1.55 -2.69 1.59", "S -1.56 2.69 1.59"]}, {"charge": 0, "method": "HSE06", "net_spin_μB": 1, "structure": "One Cl lies 0.25 Å outwards and 0.14 Å sideways from a site of S, with 3 Mo at 2.46 (×2) and 2.76 Å.", "largest_moments_μB": ["Mo 0.65", "Cl 0.10", "Mo 0.08", "Mo 0.08"], "Bader_charges_e": ["Cl -0.53"], "one_electron_levels_in_the_gap_eV": {"HSE06": ["1.13: up, filled, 61% on Mo, 27% on S, 12% on Cl", "2.35: up, empty, 59% on Mo, 36% on S, 5% on Cl", "2.39 (×2): down, empty, 55% on Mo, 40% on S"], "r²SCAN+rVV10 with spin–orbit coupling": ["1.25: filled", "1.77: empty", "1.82 (×2): empty", "1.88: empty"]}, "nearest_atoms": ["Cl 0.00 0.00 1.84", "Mo 0.12 -1.72 0.07", "Mo -1.43 0.96 0.07", "Mo 1.72 0.99 -0.08", "S -3.00 0.07 1.61", "S -1.44 -2.63 1.61", "S 0.11 0.07 -1.50", "S 1.69 2.73 1.55", "S 3.21 0.09 1.55", "S -1.42 2.77 1.60", "S 1.69 -2.61 1.60"]}, {"charge": -1, "method": "HSE06", "net_spin_μB": 2, "structure": "One Cl lies 0.46 Å outwards and 0.18 Å sideways from a site of S, with 3 Mo at 2.51 and 2.84 (×2) Å.", "largest_moments_μB": ["Mo 0.71", "Mo 0.71", "Cl 0.20", "Mo 0.20", "Mo -0.09", "Mo -0.06", "Mo -0.05"], "Bader_charges_e": ["Cl -0.58"], "one_electron_levels_in_the_gap_eV": {"HSE06": ["1.29 (×2): up, filled, 62% on Mo, 26% on S, 12% on Cl"], "r²SCAN+rVV10 with spin–orbit coupling": ["1.42 (×2): filled"]}, "charge_correction_eV": 0.8, "nearest_atoms": ["Cl 0.00 0.00 2.04", "Mo 0.00 -1.59 0.11", "Mo -1.57 1.09 -0.06", "Mo 1.58 1.09 -0.06", "S -1.57 -2.51 1.62", "S 1.57 -2.51 1.62", "S 1.54 2.84 1.55", "S -1.54 2.84 1.55", "S 3.08 0.20 1.56", "S -3.08 0.20 1.56", "S 0.00 0.16 -1.52"], "next_states_found": [{"higher_by_eV": {"HSE06": 0.04}, "net_spin_μB": 0, "structure": "One Cl lies 0.51 Å outwards and 0.21 Å sideways from a site of S, with 3 Mo at 2.51 and 2.88 (×2) Å. Its moments are opposed (a broken-symmetry state), so this isn't a true gap between multiplets."}, {"higher_by_eV": {"HSE06": 0.05}, "net_spin_μB": 0, "structure": "One Cl lies 0.49 Å outwards and 0.31 Å sideways from a site of S, with 2 Mo at 2.52 Å. From it, that site's other neighbours are 1 Mo at 3.09 Å."}]}], "run_times": ["r²SCAN+rVV10 single point in our DFT code (48 atoms): 12 s on 4 vCPUs (AMD EPYC).", "r²SCAN+rVV10 rough relaxations of the search, up to eight in turn, in our DFT code, 18 runs (48 atoms): 19 to 12,107 s each on 4 vCPUs (AMD EPYC, Intel Xeon).", "relaxations with a learned potential, and not DFT (48 atoms): 3 s on one shared H100.", "relaxations with the learned potential PET-MAD, and not DFT (48 atoms): 84 s on 16 vCPUs (AMD EPYC).", "r²SCAN+rVV10 single point in our DFT code, 6 runs (108 atoms): 24 to 114 s each on 16 vCPUs (AMD EPYC, Intel Xeon).", "r²SCAN+rVV10 relaxation in our DFT code, 8 runs (108 atoms): 97 to 273 s each on 16 vCPUs (AMD EPYC, AMD EPYC 9755, Intel Xeon).", "HSE06 single point in our DFT code (108 atoms): 11 s on one H200.", "HSE06 relaxation in our DFT code, 13 runs (108 atoms): 11 to 31 s each on one H100.", "HSE06 search for a lower electronic state in our DFT code, 6 runs (108 atoms): 28 to 51 s each on one H100.", "r²SCAN+rVV10 search for a lower electronic state in our DFT code, 6 runs (108 atoms): 192 to 1,457 s each on 16 vCPUs (AMD EPYC, Intel Xeon).", "screened hybrid single point in our DFT code (108 atoms): 22 s on one H200.", "screened hybrid single point with a search for a lower electronic state in our DFT code, 4 runs (108 atoms): 34 to 90 s each on one H100.", "rev-vdW-DF2 single point in our DFT code (108 atoms): 20 s on 16 vCPUs (AMD EPYC).", "rev-vdW-DF2 relaxation with a search for a lower electronic state in our DFT code, 4 runs (108 atoms): 85 to 766 s each on 16 vCPUs (AMD EPYC, Intel Xeon).", "r²SCAN+rVV10 spin–orbit single point in our DFT code (108 atoms): 13 s on one H200.", "r²SCAN+rVV10 spin–orbit single point with a search for a lower electronic state in our DFT code, 4 runs (108 atoms): 20 to 32 s each on one H100."]}